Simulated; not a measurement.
{"formula": "Pb7TeO13", "space_group": "R3m", "property": "relaxed structure and formation energy", "method": {"name": "r²SCAN", "program": "dft", "known_error": "On oxides and halides in our tests, it missed measured formation enthalpies by 0.07 eV per atom and volumes by 1% on average. Its competing phases and elements may have used any of our builds. Put on one zero, their energies agreed within 0.13 meV per atom in nine of ten, but about one magnetic run in fifty ended in another state."}, "notes": ["A learned potential took the relaxation's first steps, and DFT finished it. No distortion of lower symmetry was looked for, except any that an order of spins or orbitals brings, so the crystal may be unstable against one.", "The values with spin–orbit coupling rest on a further run, with no atom moved. All the others leave it out. In our tests on four compounds of Pb, formation energies lay 0.12 eV per atom below measured enthalpies on average without the coupling, and 0.03 below with it.", "The hull is built from a list of measured and predicted phases of these elements, in the same method. Most of those were relaxed by a learned potential and then loosely by DFT, which in a few left the potential's cell as it was.", "Without spin–orbit coupling, which lowers free atoms of Tl, Pb, Bi and Po, the cohesive energy is too high.", "A label such as Pb1 counts that element's sites, in the structure's order.", "The formation energy is relative to fcc Pb, trigonal Te and O₂ molecules.", "Our list of phases has no other structure of this formula, so none was compared.", "The gap in r²SCAN is typically 20 to 30% too narrow, by our tests."], "values": {"formation_energy_eV_per_atom": -1.167, "energy_above_hull_meV_per_atom": 0, "cohesive_energy_eV_per_atom": 3.97, "band_gap_eV": 1.5, "gap_is_direct": false, "least_direct_gap_eV": 1.69, "density_g_per_cm3": 9.17, "volume_Å3_per_atom": 15.4, "magnetic_order": "none", "formation_energy_with_spin_orbit_eV_per_atom": -1.066, "band_gap_with_spin_orbit_eV": 1.46, "least_direct_gap_with_spin_orbit_eV": 1.65, "dimensions_of_bonding": 3, "is_polar": true, "nearest_neighbours_Å": {"Te–O": 1.93, "Pb–O": 2.14}, "neighbours": {"Pb1 and Pb3": "7 O at 2.30 to 2.77 Å", "Pb2": "6 O at 2.14 to 2.25 Å [PbO₆ octahedron, angles 82 to 98°]", "Te": "6 O (3 at 1.93 and 3 at 1.94 Å) [TeO₆ octahedron, angles 86 to 94°]", "O1": "4 Pb (3 at 2.30 and 1 at 2.42 Å)", "O2 and O5": "1 Te at 1.93 to 1.94 Å and 3 Pb (1 at 2.22 to 2.25 and 2 at 2.73 to 2.77 Å)", "O3 and O4": "4 Pb (2 at 2.14 to 2.15 and 2 at 2.57 to 2.70 Å, the nearest two 125 to 126° apart)"}, "shortest_distances_of_other_pairs_Å": {"Pb–Pb": 3.81}, "lowest_mixture_of_other_formulas": [{"formula": "Pb2TeO5", "space_group": "C2/c", "share_of_atoms": 0.381, "formation_energy_eV_per_atom": -1.255, "structure_is_from": "the Materials Project"}, {"formula": "Pb3O4", "space_group": "P4_2/mbc", "share_of_atoms": 0.333, "formation_energy_eV_per_atom": -1.166, "structure_is_from": "the Materials Project"}, {"formula": "PbO2", "space_group": "P4_2/mnm", "share_of_atoms": 0.286, "formation_energy_eV_per_atom": -0.964, "structure_is_from": "the Materials Project"}], "energy_above_that_mixture_meV_per_atom": -24}, "structure": {"cell": {"a": 7.633, "c": 19.23}, "sites": [["Pb", "3a", 0, 0, 0], ["Pb", "9b", 0.1665, 0.8335, 0.3274], ["Pb", "9b", 0.1671, 0.8329, 0.8284], ["Te", "3a", 0, 0, 0.4932], ["O", "3a", 0, 0, 0.126], ["O", "9b", 0.1225, 0.8775, 0.4389], ["O", "9b", 0.14, 0.86, 0.6941], ["O", "9b", 0.1957, 0.8043, 0.9606], ["O", "9b", 0.2097, 0.7903, 0.2143]], "relaxed_in": "r²SCAN", "before_relaxation": {"source": "a guess, made by putting other elements into another crystal's structure, and relaxing or resizing it with learned potentials", "space_group": "R3m", "cell": {"a": 7.635, "c": 19.25}, "sites": [["Pb", "3a", 0, 0, 0], ["Pb", "9b", 0.1667, 0.8333, 0.3265], ["Pb", "9b", 0.1667, 0.8333, 0.8287], ["Te", "3a", 0, 0, 0.492], ["O", "3a", 0, 0, 0.1252], ["O", "9b", 0.1235, 0.8765, 0.4379], ["O", "9b", 0.1401, 0.8599, 0.6929], ["O", "9b", 0.1966, 0.8034, 0.9588], ["O", "9b", 0.2089, 0.7911, 0.2133]]}}, "notes_on_the_results": {"notes": ["Through its 7 O, Pb1 shares edges with 9 Pb, and corners with 3 Pb. Through its 6 O, Pb2 shares edges with 6 Pb, and corners with 4 Pb (Pb–O–Pb 125 to 126°) and 2 Te. Through its 7 O, Pb3 shares edges with 7 Pb and 2 Te, and corners with 3 Pb. Through its 6 O, Te shares edges with 6 Pb, and corners with 6 Pb.", "The relaxed crystal is itself among the listed phases, one built by analogy with a form of Pb₄Zr₃TeO₁₃.", "No moments survive from a start with parallel spins.", "The band gap is indirect, from a point near k = (0.35, 0.3, 0.5) to Γ. The least direct gap lies at Γ. Here k is in the reciprocal axes of the conventional cell."]}, "run_times": {"relaxation_and_ground_state": ["The learned potential PET-MAD, first guess at the structure, which DFT may not use (21 atoms): 15 s on 4 vCPUs (AMD EPYC).", "r²SCAN single point, 2 runs (21 atoms): 12 s (25 k-points) and 28 s (3×3×3 k-mesh, spin-polarised) on 4 vCPUs (Intel Xeon).", "r²SCAN relaxation, 2 runs (21 atoms, 3×3×3 k-mesh): 38 s (5 steps) and 46 s (4 steps) on 4 vCPUs (Intel Xeon).", "r²SCAN relaxation (21 atoms, 5×5×5 k-mesh, 2 steps): 11 s on 16 vCPUs (Intel Xeon).", "r²SCAN single point with band energies (21 atoms, 3×3×3 k-mesh, bands at 40 k-points): 13 s on 16 vCPUs (Intel Xeon).", "r²SCAN single point with band energies, 2 runs (21 atoms, 3×3×3 k-mesh): 20 s (bands at 8 k-points) and 38 s (bands at 23 k-points) on 4 vCPUs (Intel Xeon).", "r²SCAN+SOC single point with band energies (21 atoms, 25 k-points, bands at 10 k-points): 40 s on 16 vCPUs (Intel Xeon).", "Together these used 30 vCPU-minutes."]}}